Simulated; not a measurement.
{"series": "Crystals in Fm-3m with 1 Pt and 2 X in the primitive cell: Hall coefficients", "what_changes": "the element X, and at times its site or the structure's type", "about": "These values are gathered from the members' own records, and the series may have further members that aren't given here. A pair of members is compared in the methods that have both. The methods disagree on it if two put it in opposite orders, each by more than any stated margin, and it's otherwise too close to tell if one is within that margin. Signs are counted likewise. A percentage is null where the mean size is within the margin. Agreement between methods doesn't show that they're right.", "quantities": [{"quantity": "the mean weak-field Hall coefficient at 295 K, for equal mean free paths, in 1e-10 m³/C", "methods_and_checks": ["Plane-wave PAW DFT, on perfect crystals at zero pressure, some of which may really be disordered, or stable only at another pressure or temperature. The main method is r²SCAN. Every method takes the main one's 0 K lattice. The transport is semiclassical, and the scattering isn't calculated: all states are assumed to have equal paths. The mean is a third of the Hall tensor's trace, and is negative for electrons. Our Hall coefficients missed their lab check, which was fixed beforehand for equal paths. In 15 nonmagnetic compounds at room temperature, two of them silicides and none an aluminide, the main method's differed from the measured ones by a median 59%, with one sign wrong, and 5 of 14 elements' signs were wrong too. For equal times the compounds' differed by 57%, with no sign wrong. With the phonons' own scattering they differed by 39%, with no sign wrong, in the 14 that gave a value. Most of the measurements are of films or were read off figures, and three doubtful ones were left out. Other studies of three of our worst misses, which we looked for only afterwards, differ from those used by up to tenfold and lie nearer to ours, so these figures may overstate our errors up to twofold."], "members": [{"member": "PtAl2 (Fm-3m)", "note": "In HSE06 the program warned of a possible lower state, with a gap or unpaired spins, though true metals can get that warning too. None was searched for.", "r²SCAN": 0.518, "PBEsol": 0.511, "LAK": 0.517, "HSE06": 0.521, "r²SCAN with spin–orbit coupling": 0.559}, {"member": "PtGa2 (Fm-3m)", "note": "In HSE06 the program warned of a possible lower state, with a gap or unpaired spins, though true metals can get that warning too. None was searched for.", "r²SCAN": 0.527, "PBEsol": 0.512, "LAK": 0.537, "HSE06": 0.533, "r²SCAN with spin–orbit coupling": 0.563}, {"member": "PtIn2 (Fm-3m)", "note": "In HSE06 the program warned of a possible lower state, with a gap or unpaired spins, though true metals can get that warning too. None was searched for.", "r²SCAN": 0.646, "PBEsol": 0.638, "LAK": 0.653, "HSE06": 0.65, "r²SCAN with spin–orbit coupling": 0.675}, {"member": "PtSn2 (Fm-3m)", "note": "The mean Hall coefficient's sign depends on the scattering: r²SCAN's for equal paths is the opposite of that for equal times and the phonons' own scattering in r²SCAN, PBEsol and RPBE, and so may be wrong. In r²SCAN its bands' parts of the mean Hall coefficient for equal paths nearly cancel, so unequal scattering could change even its sign.", "r²SCAN": -1.16, "PBEsol": -1.15, "LAK": -1.33, "HSE06": -1.03, "r²SCAN with spin–orbit coupling": -0.095}], "agreement": {"margin": 0.05, "all methods": {"on_each_member's_sign": {"agree": 4, "disagree": 0}, "on_each_pair's_order": {"agree": 5, "disagree": 0, "too_close_to_tell": 1}}, "PBEsol against r²SCAN": {"on_each_member's_sign": {"agree": 4, "disagree": 0}, "on_each_pair's_order": {"agree": 5, "disagree": 0, "too_close_to_tell": 1}, "mean_difference": -0.005, "mean_absolute_difference_as_percent_of_the_mean_size": 1.4, "mean_absolute_difference_in_changes_between_members_as_percent_of_their_mean_size": 1.4}, "LAK against r²SCAN": {"on_each_member's_sign": {"agree": 4, "disagree": 0}, "on_each_pair's_order": {"agree": 5, "disagree": 0, "too_close_to_tell": 1}, "mean_difference": -0.0385, "mean_absolute_difference_as_percent_of_the_mean_size": 6.6, "mean_absolute_difference_in_changes_between_members_as_percent_of_their_mean_size": 10.1}, "HSE06 against r²SCAN": {"on_each_member's_sign": {"agree": 4, "disagree": 0}, "on_each_pair's_order": {"agree": 5, "disagree": 0, "too_close_to_tell": 1}, "mean_difference": 0.0357, "mean_absolute_difference_as_percent_of_the_mean_size": 5.0, "mean_absolute_difference_in_changes_between_members_as_percent_of_their_mean_size": 7.1}, "r²SCAN with spin–orbit coupling against r²SCAN": {"on_each_member's_sign": {"agree": 4, "disagree": 0}, "on_each_pair's_order": {"agree": 5, "disagree": 0, "too_close_to_tell": 1}, "mean_difference": 0.293, "mean_absolute_difference_as_percent_of_the_mean_size": 41.1, "mean_absolute_difference_in_changes_between_members_as_percent_of_their_mean_size": 57.4}}}, {"quantity": "the mean weak-field Hall coefficient at 295 K, for equal relaxation times, in 1e-10 m³/C", "methods_and_checks": ["Plane-wave PAW DFT, on perfect crystals at zero pressure, some of which may really be disordered, or stable only at another pressure or temperature. The main method is r²SCAN. Every method takes the main one's 0 K lattice. The transport is semiclassical, and the scattering isn't calculated: all states are assumed to have equal times. The mean is a third of the Hall tensor's trace, and is negative for electrons. Our Hall coefficients missed their lab check, which was fixed beforehand for equal paths. In 15 nonmagnetic compounds at room temperature, two of them silicides and none an aluminide, the main method's differed from the measured ones by a median 59%, with one sign wrong, and 5 of 14 elements' signs were wrong too. For equal times the compounds' differed by 57%, with no sign wrong. With the phonons' own scattering they differed by 39%, with no sign wrong, in the 14 that gave a value. Most of the measurements are of films or were read off figures, and three doubtful ones were left out. Other studies of three of our worst misses, which we looked for only afterwards, differ from those used by up to tenfold and lie nearer to ours, so these figures may overstate our errors up to twofold."], "members": [{"member": "PtAl2 (Fm-3m)", "note": "In HSE06 the program warned of a possible lower state, with a gap or unpaired spins, though true metals can get that warning too. None was searched for.", "r²SCAN": 1.03, "PBEsol": 1.05, "LAK": 1.03, "HSE06": 0.984, "r²SCAN with spin–orbit coupling": 0.988}, {"member": "PtGa2 (Fm-3m)", "note": "In HSE06 the program warned of a possible lower state, with a gap or unpaired spins, though true metals can get that warning too. None was searched for.", "r²SCAN": 1.22, "PBEsol": 1.28, "LAK": 1.18, "HSE06": 1.15, "r²SCAN with spin–orbit coupling": 1.04}, {"member": "PtIn2 (Fm-3m)", "note": "In HSE06 the program warned of a possible lower state, with a gap or unpaired spins, though true metals can get that warning too. None was searched for.", "r²SCAN": 1.35, "PBEsol": 1.38, "LAK": 1.37, "HSE06": 1.27, "r²SCAN with spin–orbit coupling": 1.19}, {"member": "PtSn2 (Fm-3m)", "note": "The mean Hall coefficient's sign depends on the scattering: r²SCAN's for equal paths is the opposite of that for equal times and the phonons' own scattering in r²SCAN, PBEsol and RPBE, and so may be wrong. In r²SCAN its bands' parts of the mean Hall coefficient for equal paths nearly cancel, so unequal scattering could change even its sign.", "r²SCAN": 0.95, "PBEsol": 1.02, "LAK": 0.875, "HSE06": 0.826, "r²SCAN with spin–orbit coupling": 1.04}], "agreement": {"margin": 0.05, "all methods": {"on_each_member's_sign": {"agree": 4, "disagree": 0}, "on_each_pair's_order": {"agree": 4, "disagree": 1, "too_close_to_tell": 1}}, "PBEsol against r²SCAN": {"on_each_member's_sign": {"agree": 4, "disagree": 0}, "on_each_pair's_order": {"agree": 5, "disagree": 0, "too_close_to_tell": 1}, "mean_difference": 0.045, "mean_absolute_difference_as_percent_of_the_mean_size": 4.0, "mean_absolute_difference_in_changes_between_members_as_percent_of_their_mean_size": 12.9}, "LAK against r²SCAN": {"on_each_member's_sign": {"agree": 4, "disagree": 0}, "on_each_pair's_order": {"agree": 6, "disagree": 0}, "mean_difference": -0.0237, "mean_absolute_difference_as_percent_of_the_mean_size": 3.0, "mean_absolute_difference_in_changes_between_members_as_percent_of_their_mean_size": 23.4}, "HSE06 against r²SCAN": {"on_each_member's_sign": {"agree": 4, "disagree": 0}, "on_each_pair's_order": {"agree": 6, "disagree": 0}, "mean_difference": -0.08, "mean_absolute_difference_as_percent_of_the_mean_size": 7.0, "mean_absolute_difference_in_changes_between_members_as_percent_of_their_mean_size": 17.6}, "r²SCAN with spin–orbit coupling against r²SCAN": {"on_each_member's_sign": {"agree": 4, "disagree": 0}, "on_each_pair's_order": {"agree": 4, "disagree": 1, "too_close_to_tell": 1}, "mean_difference": -0.073, "mean_absolute_difference_as_percent_of_the_mean_size": 10.4, "mean_absolute_difference_in_changes_between_members_as_percent_of_their_mean_size": 66.8}}}, {"quantity": "the mean weak-field Hall coefficient at 295 K, for the phonons' own scattering, in 1e-10 m³/C", "methods_and_checks": ["Plane-wave PAW DFT, on perfect crystals at zero pressure, some of which may really be disordered, or stable only at another pressure or temperature. The main method is r²SCAN. The linearised Boltzmann equation was solved at 295 K, at each functional's own 0 K lattice and without spin–orbit coupling, with harmonic phonons and their couplings from density-functional perturbation theory. It leaves out thermal expansion, anharmonicity, defects and all other scattering. The mean is a third of the Hall tensor's trace, and is negative for electrons. Our Hall coefficients missed their lab check, which was fixed beforehand for equal paths. In 15 nonmagnetic compounds at room temperature, two of them silicides and none an aluminide, the main method's differed from the measured ones by a median 59%, with one sign wrong, and 5 of 14 elements' signs were wrong too. For equal times the compounds' differed by 57%, with no sign wrong. With the phonons' own scattering they differed by 39%, with no sign wrong, in the 14 that gave a value. Most of the measurements are of films or were read off figures, and three doubtful ones were left out. Other studies of three of our worst misses, which we looked for only afterwards, differ from those used by up to tenfold and lie nearer to ours, so these figures may overstate our errors up to twofold."], "members": [{"member": "PtAl2 (Fm-3m)", "note": "In HSE06 the program warned of a possible lower state, with a gap or unpaired spins, though true metals can get that warning too. None was searched for.", "r²SCAN": 1.3, "PBEsol": 1.32, "RPBE": 1.35}, {"member": "PtGa2 (Fm-3m)", "note": "In HSE06 the program warned of a possible lower state, with a gap or unpaired spins, though true metals can get that warning too. None was searched for.", "r²SCAN": 1.56, "PBEsol": 1.64, "RPBE": 1.61}, {"member": "PtIn2 (Fm-3m)", "note": "In HSE06 the program warned of a possible lower state, with a gap or unpaired spins, though true metals can get that warning too. None was searched for.", "r²SCAN": 1.58, "PBEsol": 1.59, "RPBE": 1.71}, {"member": "PtSn2 (Fm-3m)", "r²SCAN": 2.47, "PBEsol": 2.53, "RPBE": 1.99}], "agreement": {"margin": 0.05, "all methods": {"on_each_member's_sign": {"agree": 4, "disagree": 0}, "on_each_pair's_order": {"agree": 5, "disagree": 0, "too_close_to_tell": 1}}, "PBEsol against r²SCAN": {"on_each_member's_sign": {"agree": 4, "disagree": 0}, "on_each_pair's_order": {"agree": 5, "disagree": 0, "too_close_to_tell": 1}, "mean_difference": 0.0425, "mean_absolute_difference_as_percent_of_the_mean_size": 2.5, "mean_absolute_difference_in_changes_between_members_as_percent_of_their_mean_size": 7.1}, "RPBE against r²SCAN": {"on_each_member's_sign": {"agree": 4, "disagree": 0}, "on_each_pair's_order": {"agree": 5, "disagree": 0, "too_close_to_tell": 1}, "mean_difference": -0.0625, "mean_absolute_difference_as_percent_of_the_mean_size": 10.3, "mean_absolute_difference_in_changes_between_members_as_percent_of_their_mean_size": 51.8}}}, {"quantity": "the transverse magnetoresistance at 295 K, in 10 T and for a path of 10 nm, in %", "methods_and_checks": ["Plane-wave PAW DFT, on perfect crystals at zero pressure, some of which may really be disordered, or stable only at another pressure or temperature. The main method is r²SCAN. Every method takes the main one's 0 K lattice. The transport is semiclassical, and the scattering isn't calculated: all states are assumed to have equal paths. It's a mean over three axes at right angles, and has no lab check."], "members": [{"member": "PtAl2 (Fm-3m)", "note": "In HSE06 the program warned of a possible lower state, with a gap or unpaired spins, though true metals can get that warning too. None was searched for.", "r²SCAN": 0.35, "PBEsol": 0.36, "LAK": 0.35, "HSE06": 0.36, "r²SCAN with spin–orbit coupling": 0.2}, {"member": "PtGa2 (Fm-3m)", "note": "In HSE06 the program warned of a possible lower state, with a gap or unpaired spins, though true metals can get that warning too. None was searched for.", "r²SCAN": 0.42, "PBEsol": 0.45, "LAK": 0.4, "HSE06": 0.42, "r²SCAN with spin–orbit coupling": 0.25}, {"member": "PtIn2 (Fm-3m)", "note": "In HSE06 the program warned of a possible lower state, with a gap or unpaired spins, though true metals can get that warning too. None was searched for.", "r²SCAN": 0.41, "PBEsol": 0.45, "LAK": 0.37, "HSE06": 0.44, "r²SCAN with spin–orbit coupling": 0.3}, {"member": "PtSn2 (Fm-3m)", "r²SCAN": 0.99, "PBEsol": 0.99, "LAK": 1.0, "HSE06": 0.97, "r²SCAN with spin–orbit coupling": 0.97}], "agreement": {"margin": 0.01, "all methods": {"on_each_member's_sign": {"agree": 4, "disagree": 0}, "on_each_pair's_order": {"agree": 5, "disagree": 1}}, "PBEsol against r²SCAN": {"on_each_member's_sign": {"agree": 4, "disagree": 0}, "on_each_pair's_order": {"agree": 5, "disagree": 0, "too_close_to_tell": 1}, "mean_difference": 0.02, "mean_absolute_difference_as_percent_of_the_mean_size": 3.7, "mean_absolute_difference_in_changes_between_members_as_percent_of_their_mean_size": 7.3}, "LAK against r²SCAN": {"on_each_member's_sign": {"agree": 4, "disagree": 0}, "on_each_pair's_order": {"agree": 5, "disagree": 0, "too_close_to_tell": 1}, "mean_difference": -0.0125, "mean_absolute_difference_as_percent_of_the_mean_size": 3.2, "mean_absolute_difference_in_changes_between_members_as_percent_of_their_mean_size": 8.8}, "HSE06 against r²SCAN": {"on_each_member's_sign": {"agree": 4, "disagree": 0}, "on_each_pair's_order": {"agree": 5, "disagree": 0, "too_close_to_tell": 1}, "mean_difference": 0.005, "mean_absolute_difference_as_percent_of_the_mean_size": 2.8, "mean_absolute_difference_in_changes_between_members_as_percent_of_their_mean_size": 8.3}, "r²SCAN with spin–orbit coupling against r²SCAN": {"on_each_member's_sign": {"agree": 4, "disagree": 0}, "on_each_pair's_order": {"agree": 5, "disagree": 0, "too_close_to_tell": 1}, "mean_difference": -0.112, "mean_absolute_difference_as_percent_of_the_mean_size": 20.7, "mean_absolute_difference_in_changes_between_members_as_percent_of_their_mean_size": 25.4}}}]}